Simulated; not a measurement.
{"formula": "Sc5Pd6In", "space_group": "Immm", "property": "optical response and colour of a metal", "method": {"name": "r²SCAN", "program": "dft", "known_error": "In our tests on 21 metals, its reflectance near 633 nm missed the measured one by 4 percentage points in the median, but by 19 to 28 in copper, TiN and AuAl₂, and in an earlier test by 38 in VN."}, "notes": ["The spectrum is that of independent particles, without local fields or spin–orbit coupling. The free electrons' damping isn't calculated, but taken as 0.1 eV. The transitions between bands are smeared by 0.1 eV, and their lifetimes, which would smooth peaks and dips, are left out.", "A reflectance is a flat surface's at normal incidence, and the colour is that of its mirror reflection in daylight. They and ε are means over polarisations. The film is free-standing and has that mean ε, and the sunlight is AM1.5G. The sphere is far smaller than the wavelength, and a value for a range is a mean over photon energy. The dip is the lowest clear local minimum from 390 to 750 nm, and its place is only rough.", "The lowest plasmon is taken as the first energy at which ε₁ rises through zero with an ε₂ under 2, or under 5 if that zero is sharp. The strongest peak of energy loss can lie far higher. Over 8 eV ε₁ often grazes zero, so the plasmon can be many eV wide, and another zero could have counted. Its energy hasn't been tested against measurement."], "values": {"unscreened_plasma_energy_of_free_electrons_eV": 4.49, "least_unscreened_plasma_energy_over_polarisations_eV": 3.84, "polarisation_of_plasmon_and_onset": "along b", "lowest_plasmon_eV": 11.33, "interband_onset_eV": null, "reflectance_percent": {"450 nm": 29, "550 nm": 38, "633 nm": 53, "650 nm": 57}, "permittivity_at_633_nm": {"ε1": -4.1, "ε2": 6.5}, "dip_in_reflectance": {"wavelength_nm": 410, "reflectance_percent": 27}, "interband_ε2": {"0.5 eV": 107, "0.75 eV": 47, "1 eV": 23, "1.25 eV": 13, "1.5 eV": 9.5, "2 eV": 6.2, "3 eV": 6.1, "5 eV": 13}, "plasmonic_quality_−ε1/ε2_at_633_nm": 0.63, "colour_CIELAB": {"L*": 69, "a*": 7, "b*": 14, "C*": 15}, "sunlight_absorbed_by_an_opaque_piece_percent": 39, "daylight_through_a_10_nm_film_percent": 52, "width_of_hyperbolic_range_eV": 0.0, "absorption_of_a_small_sphere_in_water_um2_per_um3": {"400 to 700 nm": 28, "700 to 1350 nm": 6.4}, "mean_interband_ε2_from_800_to_2500_nm": 33}, "structure": {"cell": {"a": 4.649, "b": 6.596, "c": 13.891}, "sites": [["Sc", "2a", 0, 0, 0], ["Sc", "4i", 0, 0, 0.3403], ["Sc", "4j", 0.5, 0, 0.1692], ["Pd", "4h", 0, 0.2688, 0.5], ["Pd", "8l", 0, 0.2425, 0.1714], ["In", "2d", 0.5, 0, 0.5]], "relaxed_in": "r²SCAN", "starting_structure": "a calculated one from the Alexandria database"}, "ground_state": {"method": "r²SCAN", "program": "dft", "energy_above_hull_meV_per_atom": 7, "magnetic_order": "none"}, "notes_on_the_results": {"notes": ["The free electrons' plasma energy is 4.49 eV (4.3 along a, 5.2 along b and 3.8 along c). The plasmon is given for light polarised along b, where the crystal conducts best. That polarisation's ε₁ first rises through zero at 2.43 eV, but with an ε₂ of 6.8 that is too damped to count as a plasmon. The lowest zero that is sharp, or has little loss, is the plasmon at 11.33 eV.", "Up to 8 eV, the mean ε₂ of the transitions between bands has a local peak of 16 at 4.8 eV. For light polarised along b, the ε₂ of the transitions between bands is already over 1 at 0.3 eV, the lowest energy that is looked at, so no onset is given. A clear window, in which it stays under 1 just above the plasmon, is looked for only where the plasmon lies under 5 eV.", "At 633 nm, depending on the polarisation, it reflects 54% along a, 52% along b and 54% along c, a contrast of 2 points.", "Between 0.5 and 5 eV, a small sphere of it in water absorbs with its most prominent peak at 2.03 eV, where its cross-section for each volume is 33 μm² per μm³ and ε is −2.8 + 5.9i for the polarisation that absorbs most. By 5 eV that cross-section has risen further, to 40. The sphere's plasmon needs ε₁ near −3.5 and a small ε₂.", "From 2.28 eV to 2.43 eV, ε₁ is negative for one polarisation and positive for another. But to count as hyperbolic it has to be larger in size than ε₂ in both, and no such range is 0.05 eV wide. Within that stretch it comes nearest at 2.37 eV, where ε is 0.45 + 6.5i along a, −0.31 + 7.0i along b and −0.43 + 6.5i along c."]}, "run_times": {"this_property": ["r²SCAN single point with independent-particle optics (12 atoms, 320 k-points, 160-point k-mesh for the optics, 209 bands, k·p interpolation between the k-points): 2.6 min on 4 vCPUs (AMD EPYC)."]}}